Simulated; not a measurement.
{"series": "Guests making the same hops into vacancies of amorphous Co₅₀Zr₅₀: hop 1, between sites of Zr", "what_changes": "the guest", "about": "These values are gathered from the members' own records, and the series may have further members that aren't given here. A pair of members is compared in the methods that have both. The methods disagree on it if two put it in opposite orders, each by more than any stated margin, and it's otherwise too close to tell if one is within that margin. Signs are counted likewise. A percentage is null where the mean size is within the margin. Agreement between methods doesn't show that they're right.", "quantities": [{"quantity": "the energy of putting the guest on that site, against both elements, in eV", "methods_and_checks": ["Plane-wave PAW DFT, on paths that a learned potential proposed, in cells of 100 to 120 atoms that learned potentials quenched. The other methods are single points on them, and PBEsol's and RPBE's are scaled to their own volumes. This missed its check. In 14 cases in glasses of metals alone, changes between guests in the main method's mean activation over the host's own atom were set against those in measured activation energies of diffusion (Hahn et al., 1987; Dörner and Mehrer, 1991; Sharma et al., 1994; Faupel et al., 2003). They were off by a mean of 0.28 eV, or 99% of their measured size, and 3 of the 6 over 0.3 eV had the right sign. No barrier, binding, substitution energy or vacancy's energy was checked by itself. Sites differ, and one guest's barriers in one host scatter by a median 60% of their mean."], "members": [{"member": "Li"}, {"member": "Be"}, {"member": "B"}, {"member": "Na"}, {"member": "Mg"}, {"member": "Al"}, {"member": "Si"}, {"member": "P"}, {"member": "K"}, {"member": "Ti"}, {"member": "V"}, {"member": "Cr"}, {"member": "Mn"}, {"member": "Co"}, {"member": "Ni"}, {"member": "Cu"}, {"member": "Zn"}, {"member": "Ga"}, {"member": "Ge"}, {"member": "Y"}, {"member": "Nb"}, {"member": "Mo"}, {"member": "Ru"}, {"member": "Rh"}, {"member": "Pd"}, {"member": "Ag"}, {"member": "In"}, {"member": "Sn"}, {"member": "Sb"}, {"member": "La"}, {"member": "Hf"}, {"member": "Ta"}, {"member": "Re"}, {"member": "Ir"}, {"member": "Pt"}, {"member": "Au"}, {"member": "Bi"}]}, {"quantity": "the guest's binding to the vacancy, positive where they attract, in eV", "methods_and_checks": ["Plane-wave PAW DFT, on paths that a learned potential proposed, in cells of 100 to 120 atoms that learned potentials quenched. The other methods are single points on them, and PBEsol's and RPBE's are scaled to their own volumes. This missed its check. In 14 cases in glasses of metals alone, changes between guests in the main method's mean activation over the host's own atom were set against those in measured activation energies of diffusion (Hahn et al., 1987; Dörner and Mehrer, 1991; Sharma et al., 1994; Faupel et al., 2003). They were off by a mean of 0.28 eV, or 99% of their measured size, and 3 of the 6 over 0.3 eV had the right sign. No barrier, binding, substitution energy or vacancy's energy was checked by itself. Sites differ, and one guest's barriers in one host scatter by a median 60% of their mean."], "members": [{"member": "Li"}, {"member": "Be"}, {"member": "B"}, {"member": "Na"}, {"member": "Mg"}, {"member": "Al"}, {"member": "Si"}, {"member": "P"}, {"member": "K"}, {"member": "Ti"}, {"member": "V"}, {"member": "Cr"}, {"member": "Mn"}, {"member": "Co"}, {"member": "Ni"}, {"member": "Cu"}, {"member": "Zn"}, {"member": "Ga"}, {"member": "Ge"}, {"member": "Y"}, {"member": "Nb"}, {"member": "Mo"}, {"member": "Ru"}, {"member": "Rh"}, {"member": "Pd"}, {"member": "Ag"}, {"member": "In"}, {"member": "Sn"}, {"member": "Sb"}, {"member": "La"}, {"member": "Hf"}, {"member": "Ta"}, {"member": "Re"}, {"member": "Ir"}, {"member": "Pt"}, {"member": "Au"}, {"member": "Bi"}]}, {"quantity": "the hop's barrier, in eV", "methods_and_checks": ["Plane-wave PAW DFT, on paths that a learned potential proposed, in cells of 100 to 120 atoms that learned potentials quenched. The other methods are single points on them, and PBEsol's and RPBE's are scaled to their own volumes. This missed its check. In 14 cases in glasses of metals alone, changes between guests in the main method's mean activation over the host's own atom were set against those in measured activation energies of diffusion (Hahn et al., 1987; Dörner and Mehrer, 1991; Sharma et al., 1994; Faupel et al., 2003). They were off by a mean of 0.28 eV, or 99% of their measured size, and 3 of the 6 over 0.3 eV had the right sign. No barrier, binding, substitution energy or vacancy's energy was checked by itself. Sites differ, and one guest's barriers in one host scatter by a median 60% of their mean."], "members": [{"member": "Li"}, {"member": "Be"}, {"member": "B"}, {"member": "Na"}, {"member": "Mg"}, {"member": "Al"}, {"member": "Si"}, {"member": "P"}, {"member": "K"}, {"member": "Ti"}, {"member": "V"}, {"member": "Cr"}, {"member": "Mn"}, {"member": "Co"}, {"member": "Ni"}, {"member": "Cu"}, {"member": "Zn"}, {"member": "Ga"}, {"member": "Ge"}, {"member": "Y"}, {"member": "Zr"}, {"member": "Nb"}, {"member": "Mo"}, {"member": "Ru"}, {"member": "Rh"}, {"member": "Pd"}, {"member": "Ag"}, {"member": "In"}, {"member": "Sn"}, {"member": "Sb"}, {"member": "La"}, {"member": "Hf"}, {"member": "Ta"}, {"member": "Re"}, {"member": "Ir"}, {"member": "Pt"}, {"member": "Au"}, {"member": "Bi"}]}, {"quantity": "the energy of forming the vacancy beside the guest and making the hop, over that for the host's own atom, in eV", "methods_and_checks": ["Plane-wave PAW DFT, on paths that a learned potential proposed, in cells of 100 to 120 atoms that learned potentials quenched. The other methods are single points on them, and PBEsol's and RPBE's are scaled to their own volumes. This missed its check. In 14 cases in glasses of metals alone, changes between guests in the main method's mean activation over the host's own atom were set against those in measured activation energies of diffusion (Hahn et al., 1987; Dörner and Mehrer, 1991; Sharma et al., 1994; Faupel et al., 2003). They were off by a mean of 0.28 eV, or 99% of their measured size, and 3 of the 6 over 0.3 eV had the right sign. No barrier, binding, substitution energy or vacancy's energy was checked by itself. Sites differ, and one guest's barriers in one host scatter by a median 60% of their mean."], "members": [{"member": "Li"}, {"member": "Be"}, {"member": "B"}, {"member": "Na"}, {"member": "Mg"}, {"member": "Al"}, {"member": "Si"}, {"member": "P"}, {"member": "K"}, {"member": "Ti"}, {"member": "V"}, {"member": "Cr"}, {"member": "Mn"}, {"member": "Co"}, {"member": "Ni"}, {"member": "Cu"}, {"member": "Zn"}, {"member": "Ga"}, {"member": "Ge"}, {"member": "Y"}, {"member": "Nb"}, {"member": "Mo"}, {"member": "Ru"}, {"member": "Rh"}, {"member": "Pd"}, {"member": "Ag"}, {"member": "In"}, {"member": "Sn"}, {"member": "Sb"}, {"member": "La"}, {"member": "Hf"}, {"member": "Ta"}, {"member": "Re"}, {"member": "Ir"}, {"member": "Pt"}, {"member": "Au"}, {"member": "Bi"}]}]}